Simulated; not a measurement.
{"formula": "C8H9F2N3O4", "space_group": "P2_1", "property": "relaxed structure and formation energy", "method": {"name": "r²SCAN+rVV10", "program": "dft", "known_error": "On molecular and organic crystals with hydrogen in our tests, none with a Hubbard U, it put 14 formation energies 0.1 eV per atom below their measured enthalpies, and made volumes 5% too small, on average. Its competing phases and elements may have used any of our builds. Put on one zero, their energies agreed within 0.13 meV per atom in nine of ten, but about one magnetic run in fifty ended in another state."}, "notes": ["The hull is built from a list of measured and predicted phases of these elements, in the same method. Most of those were relaxed by a learned potential and then loosely by DFT, which in a few left the potential's cell as it was.", "The formation energy leaves out zero-point energy, which matters with so much hydrogen, and in our tests those of compounds rich in N–H bonds lay 0.06 to 0.19 eV per atom below their measured enthalpies.", "The cohesive energy is relative to free atoms, and not to free molecules.", "An organic compound can lie far above the hull and still keep, since its bonds change only over high barriers.", "The groups are judged by their atoms' distances, and leave out bonds to metals.", "A label such as C1 counts that element's sites, in the structure's order.", "The formation energy is relative to graphite, H₂ molecules, O₂ molecules, N₂ molecules and F₂ molecules.", "Our list of phases has no other structure of this formula, so none was compared.", "In a crystal of molecules, the gap in r²SCAN+rVV10 was typically 35 to 45% narrower than by G₀W₀ in our tests."], "structure": {"cell": {"a": 8.527, "b": 5.441, "c": 10.001, "beta": 102.8}, "sites": [["C", "2a", 0.051, 0, 0.3145], ["C", "2a", 0.1429, -0.0003, 0.4629], ["C", "2a", 0.1634, 0.139, 0.2391], ["C", "2a", 0.1975, 0.0773, 0.004], ["C", "2a", 0.2477, 0.225, 0.4679], ["C", "2a", 0.3463, 0.6433, 0.103], ["C", "2a", 0.3496, 0.7164, 0.9635], ["C", "2a", 0.387, 0.2339, 0.5914], ["H", "2a", 0.0152, 0.8193, 0.2718], ["H", "2a", 0.0652, 0.0013, 0.5359], ["H", "2a", 0.0999, 0.2974, 0.1854], ["H", "2a", 0.1729, 0.3885, 0.4693], ["H", "2a", 0.2709, 1, 0.8274], ["H", "2a", 0.3419, 0.3761, 0.7608], ["H", "2a", 0.4013, 0.4714, 0.1434], ["H", "2a", 0.4667, 0.0763, 0.5926], ["H", "2a", 0.4571, 0.4017, 0.5919], ["O", "2a", 0.1261, 0.2664, 0.9625], ["O", "2a", 0.2995, 0.2139, 0.341], ["O", "2a", 0.3172, 0.2245, 0.7086], ["O", "2a", 0.4206, 0.6036, 0.8882], ["N", "2a", 0.2176, 0.9933, 0.1377], ["N", "2a", 0.2661, 0.9281, 0.9219], ["N", "2a", 0.2847, 0.7771, 0.184], ["F", "2a", 0.0869, 0.642, 0.694], ["F", "2a", 0.2392, 0.7908, 0.4862]], "relaxed_in": "r²SCAN+rVV10", "before_relaxation": {"source": "a measured one from the Crystallography Open Database", "space_group": "P2_1", "cell": {"a": 9.015, "b": 5.568, "c": 10.058, "beta": 103.21}, "sites": [["C", "2a", 0.0589, 0, 0.3085], ["C", "2a", 0.1403, 0.004, 0.457], ["C", "2a", 0.1687, 0.1314, 0.2358], ["C", "2a", 0.2039, 0.0724, 0.0037], ["C", "2a", 0.2464, 0.2137, 0.4645], ["C", "2a", 0.347, 0.6495, 0.1028], ["C", "2a", 0.3496, 0.7211, 0.9633], ["C", "2a", 0.3798, 0.2159, 0.5862], ["H", "2a", 0.0359, 0.8364, 0.2741], ["H", "2a", 0.0693, 0.0255, 0.5168], ["H", "2a", 0.119, 0.2766, 0.1917], ["H", "2a", 0.1882, 0.3626, 0.464], ["H", "2a", 0.276, 0.9793, 0.843], ["H", "2a", 0.336, 0.3463, 0.749], ["H", "2a", 0.3919, 0.504, 0.1349], ["H", "2a", 0.4416, 0.0733, 0.5864], ["H", "2a", 0.4429, 0.356, 0.5833], ["O", "2a", 0.1363, 0.255, 0.9625], ["O", "2a", 0.2972, 0.1981, 0.3393], ["O", "2a", 0.3196, 0.2217, 0.7052], ["O", "2a", 0.4159, 0.6118, 0.8892], ["N", "2a", 0.2206, 0.9875, 0.1356], ["N", "2a", 0.2714, 0.9278, 0.923], ["N", "2a", 0.2866, 0.775, 0.1833], ["F", "2a", 0.0709, 0.6393, 0.7056], ["F", "2a", 0.2239, 0.7934, 0.4861]]}}, "values": {"formation_energy_eV_per_atom": -0.49, "energy_above_hull_meV_per_atom": 304, "cohesive_energy_eV_per_atom": 4.73, "band_gap_eV": 3.47, "gap_is_direct": true, "least_direct_gap_eV": 3.47, "density_g_per_cm3": 1.83, "volume_Å3_per_atom": 8.7, "magnetic_order": "none", "covalent_groups_of_non_metals_per_formula_unit": {"C8H9F2N3O4": 1}, "dimensions_of_bonding": 0, "is_polar": true, "nearest_neighbours_Å": {"H–O": 0.97, "H–N": 1.03, "C–H": 1.08, "C–O": 1.22, "C–N": 1.29, "N–N": 1.34, "C–F": 1.39}, "neighbours": {"C1 and C2": "1 H at 1.09 Å, 1 F at 1.39 Å and 2 C at 1.51 to 1.54 Å", "C3": "1 H at 1.09 Å, 1 O at 1.42 Å, 1 N at 1.44 Å and 1 C at 1.54 Å", "C4": "1 O at 1.22 Å and 2 N at 1.37 and 1.39 Å", "C5": "1 H at 1.10 Å, 1 O at 1.43 Å and 2 C at 1.51 Å", "C6": "1 H at 1.08 Å, 1 N at 1.29 Å and 1 C at 1.46 Å (N–C–C 123°)", "C7": "1 O at 1.23 Å, 1 N at 1.37 Å and 1 C at 1.46 Å", "C8": "2 H at 1.09 Å (109° apart), 1 O at 1.43 Å and 1 C at 1.51 Å (O–C–C 106°)", "H1, H2, H3, H4, H7, H8 and H9": "1 C at 1.08 to 1.10 Å", "H5": "1 N at 1.03 Å, facing 1 O at 1.81 Å (N–H···O 156°)", "H6": "1 O at 0.97 Å, facing 1 O at 1.80 Å (O–H···O 165°)", "O1 and O4": "1 C at 1.22 to 1.23 Å", "O2": "2 C at 1.42 and 1.43 Å (106° apart)", "O3": "1 H at 0.97 Å and 1 C at 1.43 Å", "N1": "1 N at 1.34 Å and 2 C at 1.39 and 1.44 Å", "N2": "1 H at 1.03 Å and 2 C at 1.37 Å (C–N–C 125°)", "N3": "1 C at 1.29 Å and 1 N at 1.34 Å (C–N–N 119°)", "F1 and F2": "1 C at 1.39 Å"}, "lowest_mixture_of_other_formulas": [{"formula": "NH4HF2", "space_group": "Pmna", "share_of_atoms": 0.308, "formation_energy_eV_per_atom": -1.183, "structure_is_from": "the Materials Project"}, {"formula": "C3H3O3N3", "space_group": "C2/c", "share_of_atoms": 0.231, "formation_energy_eV_per_atom": -0.711, "structure_is_from": "the Materials Project"}, {"formula": "C", "share_of_atoms": 0.211}, {"formula": "NH4HCO3", "space_group": "Pccn", "share_of_atoms": 0.192, "formation_energy_eV_per_atom": -0.965, "structure_is_from": "the Materials Project"}, {"formula": "CO2", "space_group": "Pa-3", "share_of_atoms": 0.058, "formation_energy_eV_per_atom": -1.384, "structure_is_from": "the Materials Project"}], "energy_above_that_mixture_meV_per_atom": 304}, "measured": ["Measured at an unlisted temperature: a = 9.015 Å, b = 5.568 Å, c = 10.058 Å and β = 103.21° (Journal of the American Chemical Society, 2008; COD 4108019). The relaxed volume is 7.9% smaller. In the measured cell, the relaxed fractional coordinates put every atom but H within 0.21 Å of its measured place, and every H within 0.28 Å. A measured place of H is often rough, above all where it was found with X-rays, which hardly see H and put it too near the atom that it is bonded to."], "notes_on_the_results": {"notes": ["DFT reaches this structure both by itself and after a learned potential has taken the relaxation's first steps. No distortion of lower symmetry was looked for, except any that an order of spins or orbitals brings, so the crystal may be unstable against one.", "Its volume ends 8% smaller than in the measured structure from which it began. The calculation leaves out thermal and zero-point expansion.", "The strongest bonds, judged by their lengths, form separate C₈H₉O₄N₃F₂ groups, and the shortest contact between those is H–O at 1.80 Å. Between atoms other than H it is O–O at 2.75 Å.", "No moments survive from a start with parallel spins.", "The band gap is direct, at the zone-boundary point k = (0.5, 0, 0). Here k is in the reciprocal axes of the conventional cell."]}, "run_times": {"relaxation_and_ground_state": ["The learned potential PET-MAD, first guess at the structure, which DFT may not use (52 atoms): 37 s on 4 vCPUs (AMD EPYC).", "r²SCAN+rVV10 single point, 2 runs (52 atoms, 24 k-points, spin-polarised): 15 to 16 s each on 16 vCPUs (AMD EPYC).", "r²SCAN+rVV10 relaxation, 5 runs (52 atoms): from 10 s (24 k-points, 2 steps) to 34 s (24 k-points, 15 steps) on 16 vCPUs (AMD EPYC), summing to 1.9 min.", "r²SCAN+rVV10 single point with band energies, 2 runs (52 atoms, 24 k-points): 11 s (bands at 5 k-points) and 28 s (bands at 73 k-points) on 16 vCPUs (AMD EPYC).", "Together these used 52 vCPU-minutes."]}}